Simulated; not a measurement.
{"formula": "Na4PbCl6", "space_group": "Cmcm", "property": "refractive index and optical absorption", "method": {"name": "r²SCAN by independent particles, moved to HSE06's gap, without excitons, local fields, phonons or spin–orbit coupling", "program": "dft", "known_error": "In our tests on 54 crystals with direct gaps over 1.2 eV, it missed the refractive index measured below the gap by 3% on average, while Abbe numbers were about a quarter too high, and absorption near the edge was often only half the measured."}, "notes": ["If p, d or f levels of Pb form a band edge, spin–orbit coupling mixes them, which can shrink the spread between polarisations.", "The onsets share the error of HSE06's gap. In our tests on ten halides of Tl or Pb, HSE06 without spin–orbit coupling missed the measured gap by 0.3 eV on average, either way.", "In our tests on five halides of Tl or Pb, HSE06's gap with the coupling was 0.4 to 1.0 eV narrower than the measured one.", "The remaining notes are on the crystal's structure and ground state.", "Without spin–orbit coupling, the gap in r²SCAN of a halide of Tl or Pb is typically about 10% too narrow.", "With spin–orbit coupling a gap in r²SCAN is usually too narrow, so it needn't be nearer the real one than the gap without."], "caution": "Some of these results are doubtful; see the notes after them.", "structure": {"cell": {"a": 3.98, "b": 13.091, "c": 20.036}, "sites": [["Na", "8f", 0, 0.0946, 0.125], ["Na", "8f", 0, 0.3605, 0.0397], ["Pb", "4c", 0, 0.8424, 0.25], ["Cl", "4a", 0, 0, 0], ["Cl", "4c", 0, 0.1838, 0.25], ["Cl", "8f", 0, 0.2704, 0.5874], ["Cl", "8f", 0, 0.4506, 0.1633]], "relaxed_in": "r²SCAN", "starting_structure": "a calculated one from the Alexandria database"}, "values": {"refractive_index_at_long_wavelengths": 1.76, "electronic_permittivity": 3.11, "refractive_index_at_589_nm": 1.8, "refractive_index_at_589_nm_by_polarisation": {"along a": 1.83, "along b": 1.79, "along c": 1.77}, "birefringence_at_long_wavelengths": 0.053, "birefringence_at_589_nm": 0.058, "abbe_number": 29, "onset_of_direct_absorption_at_1_per_μm_eV": 5.38, "onset_above_band_gap_eV": 0.15, "onset_of_direct_absorption_at_10_per_μm_eV": 5.42, "direct_absorption_at_589_nm_per_μm": 0, "efficiency_of_an_ideal_solar_cell_0.5_μm_thick_by_direct_absorption_percent": 0.0}, "ground_state": {"method": "r²SCAN", "program": "dft", "energy_above_hull_meV_per_atom": 12, "magnetic_order": "none"}, "notes_on_the_results": {"notes": ["Every transition is moved up by 0.59 eV, which makes the least direct gap 5.38 eV, as in HSE06. The band gap in HSE06 is 5.23 eV, and without phonons nothing is absorbed between the two.", "The transition across r²SCAN's least direct gap, at Γ, is allowed: its Kane energy 2|p|²/m is 1.75 eV, as a mean over polarisations (0.00 along a, 0.00 along b and 5.3 along c).", "Some polarisation reaches 1 per μm at 5.38 eV, and at 5.60 eV all of them do, a spread of 0.22 eV. By axis, it is first reached at 5.60 eV along a, 5.38 eV along b and 5.38 eV along c.", "Up to 12 eV, the mean ε₂, smoothed by 0.1 eV, has a peak of 5.4 at 6.5 eV.", "Spin–orbit coupling, which is left out, narrows the least direct gap by 0.88 eV, and may move the onsets by as much."]}, "run_times": {"this_property": ["HSE06 single point with band energies (22 atoms, 15 k-points, bands at 7 k-points): 21 s on 16 vCPUs (AMD EPYC).", "r²SCAN single point with independent-particle optics (22 atoms, 40 k-points, 20-point k-mesh for the optics, 188 bands, k·p interpolation between the k-points): 73 s on 4 vCPUs (Intel Xeon).", "r²SCAN single point with independent-particle optics (22 atoms, 40 k-points, 1 k-point for the optics, 55 empty bands): 34 s on 4 vCPUs (Intel Xeon).", "Together these used 13 vCPU-minutes."]}}